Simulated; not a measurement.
{"material": "GaN with Mg on 25% of the cation sites and Zr on 25% of the cation sites, stress-free", "series": ["GaN with 12 Mg on cation sites and 12 X on cation sites, in a cell of 48 formula units, stress-free: the element X changes", "GaN with n Mg on cation sites and n Zr on cation sites, in a cell of 48 formula units, stress-free: the number n changes", "GaN with 12 X on cation sites and 12 Zr on cation sites, in a cell of 48 formula units, stress-free: the element X changes"], "method": "Plane-wave PAW DFT in our DFT code, with static nuclei, in a neutral periodic cell of 48 formula units, Ga24Mg12Zr12N48. Structures were searched with the learned potential PET-MAD, which also proposed the steps, and relaxed on r²SCAN+rVV10's forces at the k-point (¼, ¼, ¼). Values in r²SCAN, PBEsol and LDA are each relaxed again in that functional, on its own lattice, and HSE06's are single points on the r²SCAN+rVV10 structures. Energies, gaps and charges are taken on four k-points that include Γ, after a search for lower electronic states, which also tries spin in the main method, and in the others if the gap is narrow. A gap is between the last filled and the first empty level there, a defect's included. The smooth cutoff is centred at 570 eV, or 510 eV in HSE06. The cell's size and c/a are free, and it keeps its hexagonal shape. The cations are in one fixed quasi-random arrangement. Coordinations are Hoppe's effective ones, with their weighted bond lengths. The dopants' and vacancies' sites aren't searched again in the reversed state, so it can differ in energy. Uniform reversal is a climbing elastic band on which the columns of atoms along c are held in step. The atoms are otherwise free. A barrier is its top over the starting state. That top wasn't tested for a second unstable direction, so a lower way may lie beside it. The polarisation is half the charge that a reversal moves along c, by Berry phases. Those phases, and the images' and the reversed state's energies, are at (¼, ¼, ¼). The steepest slope is the field along c at which the band's own path would run downhill throughout. Nothing is relaxed in a field, so it only estimates the intrinsic coercive field. Real films switch by nuclei and moving walls, at lower fields. The free path holds no atoms, and its barrier depends on the cell's size. It was searched with PET-MAD, on which its way between the saddles rests. The other methods have only the saddle that is highest in the main one.", "known_errors": ["The checks against measurements give mean differences, for r²SCAN+rVV10 unless another method is named. Our marks were set beforehand. A value's is in brackets, and changes between compositions or stresses have to be within 50% of their size, with 80% going the right way.", "The polarisation, against the remanent one of AlScN, AlBN, AlYN, AlGdN, GaScN and ZnMgO films: 7% off on 15 values (mark 10%); the changes are 37% off; 6 of 6 go the right way. This met our marks.", "The steepest slope of a uniform reversal's energy against its polarisation, in stress-free cells, against alloy films' coercive fields: 4.0 times as large on 9 values (mark 50%). This missed our marks. In clamped AlScN it's 6 times. Films switch by nuclei and moving walls.", "That slope's relative changes, against those of coercive fields: the changes are 39% off; 12 of 14 go the right way. This met our marks.", "Barriers have no measured values. Other dopants weren't checked, nor the effects of vacancies.", "VASP's r²SCAN+rVV10 differs by 1% on 6 barriers (of 228 meV per formula unit on average).", "In undoped crystals, on 24 barriers (of 409 meV per formula unit on average), the differences from the RPA are 3% for r²SCAN+rVV10, 4% for r²SCAN, 8% for PBEsol, 4% for LDA and 2% for HSE06.", "The free path is searched twice, the second time harder, and the lower sound one is kept. ", "Our DFT code warns that the Berry phases' mesh is coarse, but 2×2×4 k-points changed 7 polarisations by 0.2% at most.", "Another quasi-random arrangement of the dopants changed 12 uniform barriers by 4% on average, and 19 meV per formula unit at most."], "starting_state": {"r²SCAN+rVV10": {"a_A": 3.353, "c_A": 5.178, "c_over_a": 1.544, "mean_u": 0.3917, "least_and_most_buckling_of_a_column_A": [0.4, 0.67], "volume_per_cation_site_A3": 25.21, "by_element": {"Ga": {"coordination": 3.9, "bond_A": 1.96, "bader_charge_e": 1.63}, "Mg": {"coordination": 3.9, "bond_A": 2.076, "bader_charge_e": 1.7}, "Zr": {"coordination": 3.9, "bond_A": 2.07, "bader_charge_e": 2.29}, "N": {"coordination": 3.9, "bond_A": 2.012, "bader_charge_e": -1.81}}}, "gap_eV": {"r²SCAN+rVV10": 2.21, "HSE06": 2.96}}, "uniform_reversal": {"by the layered hexagonal structure": {"motion": "Each buckled layer flattens, and buckles the other way.", "barrier_meV_per_formula_unit": {"r²SCAN+rVV10": 119.9, "r²SCAN": 129.8, "PBEsol": 102.8, "LDA": 101.8, "HSE06": 123.5}, "polarisation_uC_per_cm2": {"r²SCAN+rVV10": 106.0, "r²SCAN": 106.8, "PBEsol": 105.8, "LDA": 106.2}, "steepest_slope_as_a_field_there_and_back_MV_per_cm": {"r²SCAN+rVV10": [12.1, 13.0], "r²SCAN": [12.7, 13.6], "PBEsol": [10.5, 11.4], "LDA": [10.7, 11.7]}, "reversed_state's_energy_meV_per_formula_unit": {"r²SCAN+rVV10": -0.4, "r²SCAN": 0.1, "PBEsol": -1.2, "LDA": -2.1}, "r²SCAN+rVV10": {"anions'_mean_travel_against_the_cations_A": 1.11, "effective_charge_of_an_anion_over_that_travel_e": -3.01, "images": {"charge_switched_uC_per_cm2": [0.0, 7.6, 17.6, 30.4, 48.2, 73.8, 108.2, 138.9, 163.6, 181.4, 194.3, 204.3, 212.1], "energy_meV_per_formula_unit": [0.0, 5.3, 21.0, 45.4, 75.5, 105.5, 119.8, 108.3, 80.6, 49.5, 23.1, 5.6, -0.4], "largest_force_left_eV_per_A": 0.04}}, "top": {"r²SCAN+rVV10": {"a_A": 3.503, "c_A": 4.558, "c_over_a": 1.301, "mean_u": 0.5009, "least_and_most_buckling_of_a_column_A": [-0.02, 0.03], "volume_per_cation_site_A3": 24.22, "by_element": {"Ga": {"coordination": 3.9, "bond_A": 1.997, "bader_charge_e": 1.66}, "Mg": {"coordination": 4.6, "bond_A": 2.136, "bader_charge_e": 1.71}, "Zr": {"coordination": 4.5, "bond_A": 2.112, "bader_charge_e": 2.31}, "N": {"coordination": 4.2, "bond_A": 2.058, "bader_charge_e": -1.83}}}, "gap_eV": {"r²SCAN+rVV10": 1.62, "HSE06": 2.31}}}}, "lowest_free_path_found": {"search": "PET-MAD relaxed 10 paths, towards 1 reversed state. The one that was kept, by its r²SCAN+rVV10 top, began as the route by the layered hexagonal structure, taken as a moving front. It has 14 high summits in PET-MAD, of which r²SCAN+rVV10 refined 2.", "barrier_meV_per_formula_unit": {"r²SCAN+rVV10": 69.5, "r²SCAN": 68.5, "PBEsol": 64.3, "LDA": 66.3, "HSE06": 67.2}, "r²SCAN+rVV10": {"barrier_eV_per_cell": 3.34, "barrier_over_the_lowest_uniform_one": 0.58, "columns_at_the_top": {"under a fifth of the way": 20, "on their way": 1, "over four fifths of the way": 3}}, "top": {"r²SCAN+rVV10": {"a_A": 3.389, "c_A": 5.091, "c_over_a": 1.502, "mean_u": 0.4321, "least_and_most_buckling_of_a_column_A": [-0.54, 0.61], "volume_per_cation_site_A3": 25.31, "by_element": {"Ga": {"coordination": 3.8, "bond_A": 1.957, "bader_charge_e": 1.64}, "Mg": {"coordination": 3.9, "bond_A": 2.077, "bader_charge_e": 1.7}, "Zr": {"coordination": 4.0, "bond_A": 2.078, "bader_charge_e": 2.3}, "N": {"coordination": 3.8, "bond_A": 2.011, "bader_charge_e": -1.82}}}, "gap_eV": {"r²SCAN+rVV10": 1.97, "HSE06": 2.67}}}, "changes": {"from": "GaN, stress-free", "the barrier to uniform reversal by the layered hexagonal structure, in meV per formula unit": {"r²SCAN+rVV10": -370.3, "r²SCAN": -365.6, "PBEsol": -365.3, "LDA": -385.2, "HSE06": -366.2, "methods_agree_on_the_sign": "yes"}, "the barrier on the lowest free path found, in meV per formula unit": {"r²SCAN+rVV10": -56.7, "r²SCAN": -51.5, "PBEsol": -54.2, "LDA": -60.3, "HSE06": -49.2, "methods_agree_on_the_sign": "yes"}, "the polarisation that reverses by the layered hexagonal structure, in μC/cm²": {"r²SCAN+rVV10": -28.2, "r²SCAN": -26.7, "PBEsol": -27.9, "LDA": -30.4, "methods_agree_on_the_sign": "yes"}}, "r²SCAN+rVV10_structure_at_the_top_by_the_layered_hexagonal_structure": {"cell_A": [[10.51, 0.0, 0.0], [0.0, 12.136, 0.0], [0.0, 0.0, 9.116]], "fractional_positions": {"Ga": "0.9971 0.0084 0.9910; 0.1631 0.2449 0.9845; 0.9948 0.0041 0.4528; 0.1639 0.2478 0.4591; 0.0033 0.1723 0.7190; 0.1618 0.4085 0.7256; 0.9972 0.6668 0.2195; 0.9966 0.4972 0.4698; 0.9948 0.6594 0.7224; 0.3344 0.1663 0.2325; 0.4962 0.4119 0.2189; 0.5010 0.2491 0.4889; 0.4992 0.9260 0.2133; 0.4991 0.9489 0.7324; 0.8373 0.2440 0.9664; 0.6737 0.9980 0.4745; 0.8380 0.2429 0.4823; 0.6714 0.1707 0.7251; 0.8354 0.4122 0.7170; 0.6658 0.4921 0.9570; 0.8357 0.9136 0.2122; 0.6673 0.4938 0.4908; 0.8343 0.7499 0.4748; 0.6826 0.6578 0.7278", "Mg": "0.0033 0.1645 0.2260; 0.1682 0.4081 0.2181; 0.1671 0.9286 0.2241; 0.1646 0.9334 0.7197; 0.3280 0.0082 0.9676; 0.3359 0.0080 0.4762; 0.3256 0.1700 0.7104; 0.5023 0.4187 0.7267; 0.3306 0.4941 0.9664; 0.3265 0.6598 0.7252; 0.6731 0.0006 0.9740; 0.8371 0.7507 0.9694", "Zr": "0.9995 0.4942 0.9708; 0.1581 0.7621 0.9627; 0.1540 0.7569 0.4800; 0.4972 0.2505 0.9574; 0.5069 0.7542 0.9522; 0.3332 0.6642 0.2168; 0.3289 0.4888 0.4828; 0.5090 0.7569 0.4923; 0.6665 0.1617 0.2281; 0.8268 0.4118 0.2336; 0.6738 0.6624 0.2193; 0.8407 0.9230 0.7319", "N": "0.9859 0.9974 0.2261; 0.1742 0.2410 0.2286; 0.9974 0.1665 0.4765; 0.1523 0.4152 0.4660; 0.9946 0.0154 0.7190; 0.1555 0.2551 0.7169; 0.9974 0.1696 0.9704; 0.1620 0.4074 0.9771; 0.9925 0.5058 0.2192; 0.1594 0.7443 0.2222; 0.9875 0.6590 0.4704; 0.1534 0.9207 0.4700; 0.9966 0.4965 0.7229; 0.1527 0.7467 0.7204; 0.9992 0.6638 0.9732; 0.1532 0.9263 0.9743; 0.3461 0.0049 0.2263; 0.4996 0.2525 0.2238; 0.3364 0.1827 0.4711; 0.5092 0.4121 0.4743; 0.3372 0.0019 0.7196; 0.5127 0.2480 0.7255; 0.3258 0.1777 0.9741; 0.5061 0.4215 0.9724; 0.3401 0.4975 0.2266; 0.5067 0.7577 0.2216; 0.3330 0.6689 0.4689; 0.5155 0.9207 0.4838; 0.3205 0.4923 0.7150; 0.5151 0.7321 0.7220; 0.3328 0.6732 0.9778; 0.5040 0.9188 0.9630; 0.6690 0.9881 0.2263; 0.8336 0.2472 0.2300; 0.6706 0.1647 0.4729; 0.8332 0.4132 0.4755; 0.6693 0.0113 0.7225; 0.8329 0.2526 0.7204; 0.6763 0.1695 0.9813; 0.8252 0.4078 0.9772; 0.6553 0.4923 0.2296; 0.8409 0.7510 0.2256; 0.6756 0.6597 0.4678; 0.8329 0.9118 0.4745; 0.6806 0.5000 0.7208; 0.8369 0.7412 0.7199; 0.6731 0.6539 0.9802; 0.8422 0.9179 0.9686"}}, "run_times": ["one route's r²SCAN+rVV10 relaxations and elastic bands in our DFT code, with starts and steps from PET-MAD (96 atoms): 700 s on 8 vCPUs (Intel Xeon).", "a search for paths with PET-MAD, and its r²SCAN+rVV10 saddles in our DFT code (96 atoms): 2,334 s on 16 vCPUs (AMD EPYC).", "a search for paths with PET-MAD, and its r²SCAN+rVV10 saddles in our DFT code (96 atoms): 14,468 s on 8 vCPUs (Intel Xeon).", "r²SCAN+rVV10 single points in our DFT code, with a search for lower electronic states and Bader charges (96 atoms): 996 s on 8 vCPUs (Intel Xeon).", "the phases, bands and saddle relaxed again in r²SCAN, in our DFT code, with steps from PET-MAD (96 atoms): 491 s on 8 vCPUs (AMD EPYC).", "r²SCAN single points in our DFT code, with a search for lower electronic states (96 atoms): 632 s on 8 vCPUs (Intel Xeon).", "the phases, bands and saddle relaxed again in PBEsol, in our DFT code, with steps from PET-MAD (96 atoms): 527 s on 8 vCPUs (Intel Xeon).", "PBEsol single points in our DFT code, with a search for lower electronic states (96 atoms): 173 s on 8 vCPUs (Intel Xeon).", "the phases, bands and saddle relaxed again in LDA, in our DFT code, with steps from PET-MAD (96 atoms): 838 s on 8 vCPUs (Intel Xeon).", "LDA single points in our DFT code, with a search for lower electronic states (96 atoms): 106 s on 8 vCPUs (Intel Xeon).", "HSE06 single points in our DFT code, with a search for lower electronic states (96 atoms): 2,649 s on 16 vCPUs (Intel Xeon).", "r²SCAN+rVV10 single points in our DFT code, with a search for lower electronic states and Berry phases (96 atoms): 299 s on 16 vCPUs (AMD EPYC).", "r²SCAN single points in our DFT code, with a search for lower electronic states and Berry phases (96 atoms): 597 s on 8 vCPUs (Intel Xeon).", "PBEsol single points in our DFT code, with a search for lower electronic states and Berry phases (96 atoms): 239 s on 8 vCPUs (Intel Xeon).", "LDA single points in our DFT code, with a search for lower electronic states and Berry phases (96 atoms): 190 s on 8 vCPUs (Intel Xeon)."]}